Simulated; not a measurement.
{"formula": "CrCoP", "space_group": "Pnma", "property": "a calculation that gave no result", "of": {"calculation": "magnetocrystalline anisotropy", "settings": {"functional": "r2SCAN", "self-consistent": false}}, "method": {"name": "magnetocrystalline anisotropy, for the crystal as relaxed in r²SCAN", "program": "dft"}, "notes": ["The remaining notes are on the crystal's structure and ground state.", "r²SCAN can give a metal moments that are too large, or that the real one lacks, and can choose the wrong order.", "r²SCAN's large moments on Cr made several metals' volumes over 5% too large in our tests."], "caution": "The crystal's structure or ground state is in some doubt; see the notes after the results.", "structure": {"cell": {"a": 5.872, "b": 3.519, "c": 6.667}, "sites": [["Cr", "4c", 0.0258, 0.25, 0.1698], ["Co", "4c", 0.1441, 0.25, 0.5659], ["P", "4c", 0.2714, 0.25, 0.8757]], "relaxed_in": "r²SCAN", "starting_structure": "a calculated one from the Materials Project"}, "ground_state": {"method": "r²SCAN", "program": "dft", "energy_above_hull_meV_per_atom": 0, "magnetic_order": "ferrimagnetic", "kind_of_order_is_decided_in_this_method": false}, "notes_on_the_results": {"notes": ["The anisotropy is not settled, since the spins' response to spin–orbit coupling comes out unstable. An unstable response may be the method's fault, or the calculated collinear order may be no minimum.", "The remaining notes are on the crystal's structure and ground state.", "The magnetic order is undecided, since the lowest states are too close to rank with confidence.", "In its magnetic order, a distortion strains the crystal by up to 0.4% and shifts atoms by up to 0.06 Å, which is averaged out in the structure that is given."]}, "run_times": {"this_calculation": ["r²SCAN single point with force-theorem magnetic anisotropy, stopped by an error, 3 runs (12 atoms, 320 k-points, spin-polarised): 2.6 to 5.5 min each on 16 vCPUs (Intel Xeon), summing to 13 min."]}}